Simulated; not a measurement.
{"formula": "V3O5F", "space_group": "P2_1", "property": "magnetic moments under pressure", "method": {"name": "r²SCAN+U (U = 1 eV on V), from cells of slightly less and more volume with the shape and atoms relaxed, at 0 K", "program": "dft", "known_error": "In our tests of r²SCAN on three strongly magnetic metals, the net moment's fall with pressure was within 12% of the measured one in two of them, but three times too small in YFe₂, and in 29 crystals whose d ln m/d ln V was 1 or more, another meta-GGA found no magnetic order in half, and typically differed by a factor of two in the rest."}, "notes": ["The remaining notes are on the crystal's structure and ground state.", "r²SCAN+U can choose the wrong magnetic order, or give one to a crystal that really has none."], "caution": "The crystal's structure or ground state is in some doubt; see the notes after the results.", "values": {"log_moment_slope_with_log_volume": 0.18, "hydrostatic_bulk_modulus_GPa": 196}, "structure": {"cell": {"a": 5.436, "b": 4.513, "c": 7.51, "beta": 92.79}, "sites": [["V", "2a", 0.0704, 0, 0.3377], ["V", "2a", 0.2502, 0.4624, 0.9794], ["V", "2a", 0.4133, 0.9526, 0.6612], ["O", "2a", 0.0539, 0.1648, 0.1048], ["O", "2a", 0.1142, 0.7556, 0.56], ["O", "2a", 0.2074, 0.2638, 0.7669], ["O", "2a", 0.3815, 0.1428, 0.4284], ["O", "2a", 0.4498, 0.7556, 0.9098], ["F", "2a", 0.277, 0.6584, 0.2325]], "relaxed_in": "r²SCAN+U (U = 1 eV on V)", "starting_structure": "a calculated one from the Materials Project"}, "ground_state": {"method": "r²SCAN+U", "program": "dft", "energy_above_hull_meV_per_atom": 11, "magnetic_order": "ferromagnetic"}, "notes_on_the_results": {"notes": ["With 2% less and more volume (steps of 0.02 in ln V), and the shape and atoms relaxed, in the same magnetic order, the pressure changes by +4.13 and −3.71 GPa, which is a bulk modulus of 196 GPa. Each 1% of volume changes a by 0.33%, b by 0.38% and c by 0.30%, and the angles too.", "The integral of the spin density's size, which is 0.53 μB per atom, changes by −0.26% when squeezed and by +0.44% when stretched, so d ln m/d ln V is 0.18. The net moment doesn't change.", "The remaining notes are on the crystal's structure and ground state.", "The crystal lies 11 meV per atom above another structure of this formula, one from the Materials Project in space group Pmn2_1.", "The crystal comes out as a metal with its U, which suits insulators: a U favours moments, and an order of charges or orbitals that would open a gap can be missed."]}, "run_times": {"this_property": ["r²SCAN+U relaxation in a fixed cell, 7 runs (18 atoms, 480 k-points, spin-polarised): from 2.1 min (2 steps) to 5.8 min (6 steps) on 16 vCPUs, summing to 28 min."]}}